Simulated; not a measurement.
{"formula": "ZrW2O8", "space_group": "P2_13", "property": "each d shell's own U and V, and the gap and moments with them", "method": {"name": "linear response for U and V, starting from the crystal as relaxed in r²SCAN", "program": "dft", "settings": {"element": "W"}, "run_in": "PBEsol+U+V", "as_run": ["The DFT code calculated U and V by linear response in PBEsol, without spin and with no atom moved, and repeated that until they were self-consistent."], "by_quantity": ["band gap: PBEsol with its own U and V"], "in_general": "U, the repulsion within a d shell, and V, that with the ligands' p shells, come from their occupations' response to shifted levels, self-consistently in PBEsol, on the ground state's structure and magnetic order. A U belongs to its functional and orbitals, here the 2+ ions'. Gaps missed measured ones by 0.7 eV on average. A 3d oxide's valence top can be falsely O p, as in LiCoO₂. The DFT code calculates the states, their responses and each U and V. Our own scripts take means, gaps and orbitals' shares from its outputs, and the middle of any V that it gives only as a range.", "caveats": ["U and V are calculated, but the orbitals on which they act were chosen here partly for giving gaps nearer to some measured ones, perhaps including this crystal's."]}, "notes": ["The DFT code calculated U and V by linear response in PBEsol, without spin and with no atom moved, and repeated that until they were self-consistent."], "values": {"mean_U_by_linear_response_in_eV": 3.44, "mean_V_to_the_ligands_by_linear_response_in_eV": 0.98, "band_gap_by_PBEsol+U+V_in_eV": 4.43, "largest_moment_of_an_atom_by_PBEsol+U+V_in_μB": 0, "d_share_of_the_valence-band_top_by_PBEsol+U+V_in_%": 2}, "structure": {"cell": {"a": 9.21}, "sites": [["Zr", "4a", 0.2516, 0.2516, 0.2516], ["W", "4a", 0.5914, 0.5914, 0.5914], ["W", "4a", 0.8497, 0.8497, 0.8497], ["O", "4a", 0.484, 0.484, 0.484], ["O", "4a", 0.7409, 0.7409, 0.7409], ["O", "12b", 0.036, 0.8064, 0.8166], ["O", "12b", 0.0442, 0.3036, 0.188]], "relaxed_in": "r²SCAN", "starting_structure": "a measured one from the Crystallography Open Database"}, "notes_on_the_results": {"notes": ["U: W1 3.50, W2 3.39 and Zr 4.30 eV. V: W–O 0.79 eV at 1.71 Å and 1.07 eV at 2.39 Å, with 0.87 to 1.03 eV at lengths between; Zr–O 1.52 eV at 2.05 to 2.11 Å.", "Raising the d levels of one W atom drives electrons out of its shell at 0.410 per eV with the potential held, and at 0.168 once the other electrons have responded. U is roughly the difference of those two rates' reciprocals.", "Occupations of the natural d orbitals, out of 1: W1, 3.65 electrons, 0.40, 0.36 × 4 of each spin; W2, 3.66 electrons, 0.37 × 5 of each spin; Zr, 1.82 electrons, 0.25 × 2, 0.14 × 3 of each spin.", "Band gap: U and V give 4.43 eV, the same U alone gives 4.13 eV, and plain PBEsol gives 3.67 eV.", "Within 0.3 eV of the k-mesh's band edges, the valence band is 97% O p, and the conduction band 46% W d, 34% Zr d and 17% O p. Here d is counted on the 2+ ions' orbitals."]}, "run_times": {"this_calculation": ["PBEsol+U+V self-consistent Hubbard parameters by DFPT with ground states and bands (44 atoms, 2×2×2 k-mesh, 1×1×1 q-mesh): 9.2 min on 32 vCPUs (AMD EPYC)."]}}